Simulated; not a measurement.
{"formula": "Sc6SbAs2S3", "space_group": "C2/m", "property": "electric field gradients and quadrupole couplings", "method": {"name": "r²SCAN", "program": "dft", "known_error": "In our tests on 74 crystals, 83 quadrupole couplings of various elements lay typically 10% from the measured ones, and within 25% four times in five, though small ones can be far off."}, "notes": ["The gradients are for atoms at rest. Vzz is the tensor's principal value of largest size. A coupling is the size of eQVzz/h, for the isotope's tabulated quadrupole moment Q (Stone, IAEA, INDC(NDS)-0833, 2021). A site's number counts its element's sites in the structure's order.", "Spin–orbit coupling is left out, which can move the gradients at and beside Sb. In our tests it moved some heavy elements' by next to nothing, and Bi's in Bi₂Se₃ by over half."], "caution": "Some of these results are doubtful; see the notes after them.", "values": {"sites": {"Sc1": {"Vzz_1e21_V_per_m2": 0.22, "asymmetry": 0.15, "isotope": "45Sc", "quadrupole_coupling_size_MHz": 1.17, "highest_NQR_line_MHz": 0.25}, "Sc2": {"Vzz_1e21_V_per_m2": -0.97, "asymmetry": 0.33, "isotope": "45Sc", "quadrupole_coupling_size_MHz": 5.15, "highest_NQR_line_MHz": 1.09}, "Sc3": {"Vzz_1e21_V_per_m2": 1.11, "asymmetry": 0.21, "isotope": "45Sc", "quadrupole_coupling_size_MHz": 5.89, "highest_NQR_line_MHz": 1.26}, "Sb": {"Vzz_1e21_V_per_m2": 2.6, "asymmetry": 0.08, "isotope": "121Sb", "quadrupole_coupling_size_MHz": 34.2, "highest_NQR_line_MHz": 10.2}, "As": {"Vzz_1e21_V_per_m2": 0.64, "asymmetry": 0.49, "Vzz_axis": "at 59° to its shortest bond (to Sc)", "isotope": "75As", "quadrupole_coupling_size_MHz": 4.85, "highest_NQR_line_MHz": 2.52}, "S1": {"Vzz_1e21_V_per_m2": -1.79, "asymmetry": 0.68, "isotope": "33S", "quadrupole_coupling_size_MHz": 3.0, "highest_NQR_line_MHz": 1.61}, "S2": {"Vzz_1e21_V_per_m2": -1.45, "asymmetry": 0.12, "isotope": "33S", "quadrupole_coupling_size_MHz": 2.43, "highest_NQR_line_MHz": 1.22}}}, "structure": {"cell": {"a": 16.702, "b": 3.821, "c": 7.686, "beta": 103.18}, "sites": [["Sc", "4i", 0.168, 0, 0.5833], ["Sc", "4i", 0.1739, 0, 0.0893], ["Sc", "4i", 0.5002, 0, 0.2725], ["Sb", "2a", 0, 0, 0], ["As", "4i", 0.3331, 0, 0.6661], ["S", "2c", 0, 0, 0.5], ["S", "4i", 0.3343, 0, 0.1677]], "relaxed_in": "r²SCAN", "starting_structure": "a calculated one from the Alexandria database"}, "ground_state": {"method": "r²SCAN", "program": "dft", "energy_above_hull_meV_per_atom": 44, "magnetic_order": "none"}, "notes_on_the_results": {"notes": ["By Löwdin's projections, As's p orbital along the axis of Vzz holds 1.40 electrons, and the two across it 1.38 each on average. These counts move charge from anions to cations, so they compare only between sites with like neighbours, and to about 0.03 electron. In our tests an imbalance of under 0.2 electron followed the gradient poorly.", "At Sc1, Sc2, Sc3, Sb, S1 and S2, a coarser mesh of k-points may change the gradient by up to a quarter, or by 0.04 × 10²¹ V/m² where it is small."]}, "run_times": {"this_property": ["r²SCAN single point with electric field gradients, 2 runs (12 atoms): 15 s (450 k-points) and 38 s (972 k-points) on 16 vCPUs (AMD EPYC).", "r²SCAN single point (12 atoms, 450 k-points): 25 s on 16 vCPUs (AMD EPYC).", "Together these used 21 vCPU-minutes."]}}